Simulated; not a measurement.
{"step": "Si3H8* + Br* → SiH3SiH2SiH2* + HBr*", "covered_by": "Br*, 12 in the cell, or 8.8 a nm²", "face": "C54-TiSi₂(111)", "about": "Part of a network of reactions for the thermal atomic layer deposition of TiSi2 on itself. The slab was cut from the crystal at rev-vdW-DF2's lattice (a = 4.805, b = 8.267, c = 8.541 Å), and is 6.9 Å thick, with its lowest 42% of atoms held and Si outermost. In rev-vdW-DF2 it had the lowest surface energy of 26 endings of 9 low-index faces that aren't polar, each in its smallest cell, at chemical potentials midway between those of the film's equilibria with its two neighbouring solids. In rev-vdW-DF2's tests of this slab with Cl, CO and an adatom, a finer k-mesh than the energies' moved an energy of adsorption by up to 0.01 eV (1.1%), a wider cell (where the site was the same) by 0.006 eV (0.5%), and more held layers by 0.04 eV (3.5%), where the percentages are of those energies' mean size. The film is taken to be this form of the crystal, though it may grow in another, or be amorphous.", "method": "Plane-wave PAW DFT in our DFT code. rev-vdW-DF2 made the structures and vibrations, from starts that learned potentials proposed, and r²SCAN+rVV10, optB88-vdW and RPBE are single points on those structures. optB88-vdW is close kin to rev-vdW-DF2, so their agreement shows little. RPBE has no dispersion, so it binds large fragments too weakly, to the slab and to each other. A star marks what is adsorbed. Energies are electronic, with no zero-point energy unless they say so. PET-MAD ran with D3 dispersion. The slab is Ti24Si48, with its lowest 30 atoms held, in a cell of 1.36 nm² by 27.5 Å, with a dipole correction. Its k-mesh is 2×2 shifted for structures and 3×3 for energies, which are extrapolated from a Gaussian smearing of 0.2 eV. Each energy had a search for lower electronic states. rev-vdW-DF2's also tested for a magnet, and the other methods have spin only where it found one. In a bond or a structure the slab's atoms are marked (s) and the layer's (l), and z is from the slab's highest atom under the layer alone. Atoms count as bonded within 1.22 times the sum of their covalent radii plus 0.1 Å, and hollows of different stacking aren't told apart. Wavenumbers are with the slab held still, so by the reduced mass the stretch of a bond to one of its atoms is too low, by up to about half where that atom is much the lighter. The layer is held still too, so the stretch of a heavy atom's bond to one of its light atoms can be several times too low. The layer's copies are spectators, and whatever the equation names is added to them. Every structure has that same count, which stay whole on the slab but are arranged anew, and its energy is taken against the layer alone, as its own search arranged it, which needn't be the lowest way. What is added can squeeze the spectators into the rest of a small cell, which can cost more than on a wide face at this coverage. Only a metal atom that is added, bare or in a complex, may bond to spectators, and not if one of its ligands is their like. Any other bond to one counts as another species, and so as another step. Whether such a layer would form, or last at a process's temperature, isn't tested here. Each reactant and product is at its lowest found, in a cell of its own with the whole layer. But Si3H8* was sought by landing the free molecule, so a lower form may lie behind a barrier. A path may pass through such a form, and the values still count from the given one.", "the_layer_alone_in_rev-vdW-DF2": {"copies_by_their_bonds": {"Br to 1 Si and 1 Ti": 5, "Br to 1 Si": 4, "Br to 1 Si and 2 Ti": 2, "Br to 2 Si and 1 Ti": 1}, "it_rebuilds_the_face": "It moves atoms of the slab by up to about 1.8 Å."}, "search": "The learned potential PET-MAD began 36 scans and 80 guesses with the bonds half made, tried tops in 64 further arrangements of the spectators, and refined the lowest.", "known_errors": ["Against 15 barriers of small molecules on Ru, Rh, Ir and NiAl, derived from measurements (three are those of functionals that match molecular beams, one of them RPBE), the mean absolute error was 0.41 eV (46% of the mean size) in rev-vdW-DF2, 0.50 (55%) in r²SCAN+rVV10, 0.35 (39%) in optB88-vdW and 0.16 (18%) in RPBE. On average rev-vdW-DF2 put the 7 from the gas 0.56 eV (77%) too low, the 5 splittings on the surface 0.29 eV (31%) too low and the 3 recombinations 0.28 eV (22%) too high. In rev-vdW-DF2, 29 differences between them of over 0.2 eV (0.87 on average) were 58% off, and 86% had the right sign. So rev-vdW-DF2 missed our pass mark (0.2 eV and 25%, with differences under 50% off and 85% right in sign). RPBE met it. Trends between faces are barely tested. No measured case had a halogen, a precursor or a large ligand, or was on Mo or a silicide.", "That check is of clean faces. Among spectators only two values were checked, water's binding among O on Ru and CO's barrier to burning among O on Rh (with 0.44 of a layer, against the measured 0.5), and the mean absolute error was 0.18 eV (20% of the mean size) in rev-vdW-DF2, 0.33 (37%) in r²SCAN+rVV10, 0.18 (21%) in optB88-vdW and 0.27 (30%) in RPBE. These are too few for a pass.", "A lower arrangement may exist. A fragment that is no step's reactant has seldom had such a start.", "Of 161 random states and tops on covered faces, a search twice as long from another seed found one lower by over 0.1 eV for 29 (18%), by 1.12 eV at most, and only a higher one for 25. It found one for 1 of the 2 that had none.", "In 14 random cases with no spin in the narrower cells, VASP's r²SCAN+rVV10 gave the saddles' heights over their two ends within 0.008 eV of this program's on average (1.0% of their mean size), and 0.04 eV at worst."], "outcome": "Its barrier is unknown, which doesn't show that the step is slow. The search with the potential found no path from these reactants to these products. That may mean that the layer leaves it no room or reacts with it, or only that the search failed.", "reaction_energy_eV": {"covered": {"rev-vdW-DF2": 1.02, "r²SCAN+rVV10": 1.08, "optB88-vdW": 1.03, "RPBE": 0.98, "range": "0.10 eV, 10% of their mean size (0.06 eV without RPBE)", "signs": "agree"}, "clean": {"rev-vdW-DF2": 0.77, "r²SCAN+rVV10": 0.8, "optB88-vdW": 0.83, "RPBE": 0.66}}, "notes": ["Si3H8* is bound differently on the clean face (Si to 1 Si and 1 Ti; H to 1 Si and 1 Ti; H to 1 Ti), so the two faces' values are of unlike states."], "doubts": ["Some of these results are doubtful; see the notes after them."], "notes_on_the_results": {"doubts": ["Si3H8*, with the layer, moves an atom of the slab by about 2.11 Å, so it doesn't simply lie on the face as that was cut.", "On PET-MAD 13 of 56 starts of Si3H8* broke up, so it may split where it reaches the slab, as most of those starts put it in a ready hole in the layer. Its state is only the lowest that stayed whole.", "In rev-vdW-DF2 2 of 5 starts of Si3H8* on the clean face didn't stay as they were. The lowest of those became SiH3SiHSiH3* + H*, 0.03 eV above the given state, which may be short-lived.", "On PET-MAD 20 of 112 starts of Si3H8* on the clean face broke up, so it may split as it lands. Its state is only the lowest that stayed whole.", "Br*, with the layer, moves an atom of the slab by about 2.04 Å, so it doesn't simply lie on the face as that was cut.", "HBr*, with the layer, moves an atom of the slab by about 1.74 Å, so it doesn't simply lie on the face as that was cut.", "In rev-vdW-DF2 1 of 5 starts of HBr* didn't stay as they were. The lowest of those moved an atom of the surface by 2.6 Å, 0.31 eV below the given state, which may be short-lived.", "SiH3SiH2SiH2*, with the layer, moves an atom of the slab by about 1.76 Å, so it doesn't simply lie on the face as that was cut.", "The layer itself may not last. In rev-vdW-DF2 a structure of it in which one of the slab's atoms left its site lay 0.65 eV lower, and was set aside."]}, "run_times": ["a search for a fragment's layers with the learned potential PET-MAD (96 atoms): 2,700 s on 16 vCPUs (AMD EPYC).", "anneals by molecular dynamics, and relaxations with a learned potential, and not DFT (84 atoms): 110 s on one shared H100.", "relaxations with a learned potential, and not DFT (84 atoms): 3 s on one shared H100.", "rev-vdW-DF2 relaxation of a slab in our DFT code, 4 runs (84 atoms): 79 to 117 s each on 16 vCPUs (AMD EPYC).", "rev-vdW-DF2 single point on a slab in our DFT code, with a search for lower electronic states (84 atoms): 287 s on 16 vCPUs (AMD EPYC).", "a search for a fragment's poses with the learned potential PET-MAD (83 atoms): 1,193 s on 16 vCPUs (AMD EPYC).", "a search for a step's saddles with the learned potential PET-MAD, 2 runs (84 to 96 atoms): 2,093 to 6,113 s each on 16 vCPUs (AMD EPYC, Intel Xeon).", "a search for a fragment's poses among spectators with the learned potential PET-MAD (95 atoms): 985 s on 16 vCPUs (Intel Xeon)."]}